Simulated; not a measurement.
{"formula": "Sc2RhPuO8", "space_group": "Cmmm", "property": "magnetic ground state among collinear orders", "method": {"name": "r²SCAN+U (U = 1 eV on Pu)", "program": "dft", "known_error": "Our tests don't give its error for the magnetic order of a compound of Np or Pu, and it can choose the wrong order, or give one to a crystal that really has none."}, "notes": ["The moments are spins alone, and a site's is that within a sphere whose radius is about 0.4 of its atom's shortest bond. That holds only a third to three quarters of a 4d or 5d ion's spin.", "A label such as O1 counts that element's sites, in the structure's order.", "The values with spin–orbit coupling rest on a further run, with no atom moved and the spins started along c. All the others leave it out. A small change in an actinide's spin doesn't show that the coupling matters little.", "The moments on plutonium are the spins alone, without the orbital moment, which opposes the spin and is usually as large or larger. The real moments on plutonium, and their order, may be quite different, or they may vanish.", "The magnetic orders were compared without spin–orbit coupling, which is strong on Rh, and can change which is lowest."], "caution": "Some of these results are doubtful; see the notes after them.", "structure": {"cell": {"a": 6.67, "b": 6.867, "c": 6.39}, "sites": [["Sc", "4k", 0, 0, 0.2389], ["Rh", "2b", 0.5, 0, 0], ["Pu", "2c", 0.5, 0, 0.5], ["O", "4g", 0.208, 0, 0], ["O", "4h", 0.1951, 0, 0.5], ["O", "8n", 0, 0.3099, 0.2392]], "relaxed_in": "r²SCAN+U (U = 1 eV on Pu)", "starting_structure": "a calculated one from the Alexandria database"}, "values": {"magnetic_order": "antiferromagnetic", "kind_of_order_is_decided_in_this_method": true, "net_moment_μB_per_formula_unit": 0.0, "site_moments_μB": {"Rh": [0.56, -0.56], "Pu": [2.35, -2.35], "O1": [0.14, -0.14], "O2": [0.08, -0.08], "O3": [0.11, -0.11]}, "with_spin_orbit": {"sizes_of_spin_moments_μB": {"Rh": 0.53, "Pu": 2.15}}, "without_it_on_the_same_k_points": {"sizes_of_spin_moments_μB": {"Rh": 0.56, "Pu": 2.35}}, "list_of_orders": [{"order": "the ground state's order (spins opposed in all of the Pu–Rh pairs at 3.20 Å and all of the Rh–Rh pairs at 4.79 Å)", "energy_meV_per_magnetic_atom": -10.4}, {"order": "spins opposed in all of the Pu–Rh pairs at 3.20 Å and half of the Rh–Rh pairs at 4.79 Å", "energy_meV_per_magnetic_atom": -8.4}, {"order": "spins opposed in half of the Pu–Rh pairs at 3.20 Å and half of the Rh–Rh pairs at 4.79 Å", "energy_meV_per_magnetic_atom": -2.2}, {"order": "Pu opposed to Rh (spins opposed in all of the Pu–Rh pairs at 3.20 Å and none of the Rh–Rh pairs at 4.79 Å)", "energy_meV_per_magnetic_atom": 0}]}, "ground_state": {"method": "r²SCAN+U", "program": "dft", "energy_above_hull_meV_per_atom": 123}, "notes_on_the_results": {"notes": ["By their coarse meshes of k-points, the list's energies can be several meV off.", "Spins are opposed in all of the Pu–Rh pairs at 3.19 Å. The spins form alternating (011) layers, 2.3 Å apart.", "This is the lowest state found from ten collinear starts. The list's distances and energies, per Rh or Pu atom, are from rougher runs with fewer k-points, on the structure relaxed from parallel spins. With the two compared states relaxed and with the full k-points, this state lies 10.3 meV per Rh or Pu atom below the state that parallel spins led to. Some spins of a parallel start turned over by themselves, so there is no relaxed parallel state to compare with. The list leaves out further states, from −0.9 up.", "An order of the f orbitals strains the crystal by up to 0.3% and shifts atoms by up to 0.01 Å, which is averaged out in the structure that is given.", "The electrons with a U may settle in several states, and this is the lowest that a search found in this cell. The orbitals with a U have less symmetry than the starting structure, and the atoms were free to follow. A run that starts from free atoms' orbitals, with high parallel spins, ends instead in a metal. That lies 10 meV per atom above the lowest state that a search of the orbitals finds, with both on a starting guess that a learned potential had relaxed and DFT hadn't.", "The crystal has moments on Rh, which has no U, and in our tests on such compounds so narrow a gap in r²SCAN+U was typically a seventh of HSE06's."]}}